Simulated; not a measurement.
{"material": "perovskite BaTiO₃ with 2 Nd for Ba and 1 Ba vacancy in 8 formula units, in the lowest arrangement found, stress-free", "wanted": "its permittivity, soft modes and gap, as a capacitor's dielectric", "series": ["perovskite ATiO₃ with 2 Nd for A and 1 A vacancy in 8 formula units, in the lowest arrangement found, stress-free: A changes", "perovskite BaTiO₃ with 2 M for Ba and 1 Ba vacancy in 8 formula units, in the lowest arrangement found, stress-free: M changes", "perovskite BaMO₃ with 2 Nd for Ba and 1 Ba vacancy in 8 formula units, in the lowest arrangement found, stress-free: M changes"], "method": "Plane-wave PAW DFT in VASP 6.6.1 (a patched build, r10), at 0 K and without spin, in a neutral periodic cell, Ba₅Nd₂Ti₈O₂₄. It has a cutoff of 600 eV, mostly the GW potentials, a correction for Pulay stress, and 8 k-points, moved a quarter of a step off Γ. The 4f shell of Nd is held in the core. The learned potential PET-MAD relaxed all 6 distinct arrangements of the added and missing atoms. It then searched for distortions from 190 shaken starts, and PBEsol relaxed its lowest 6 minima and went on from the lowest. The arrangements had two searches, of which the second and longer favoured symmetric ones, and replaced the first only if PBEsol put it 3 meV per formula unit lower. As the cell repeats, its added Nd atoms form endless rows of sites under 4 Å apart. Each functional relaxed the atoms and the lattice itself, and went on downhill wherever a vibration at Γ was unstable, alone or with a strain, whose stiffness was taken from the learned potential. So only distortions with this cell's period were tried. Force constants are by central differences: along all 114 directions in PBEsol, and along the soft and polar ones (20 in r²SCAN+rVV10 and 23 in the LDA) in the others, with PBEsol's between the rest. Optical permittivities and Born charges are by perturbation theory, which VASP doesn't have for meta-GGAs. So each permittivity that is labelled r²SCAN+rVV10 has that functional's structure and forces, but PBEsol's optical part and Born charges on that structure. For fields of 1 MV/cm, the atoms are relaxed at fixed strain under the field's forces on their zero-field Born charges, with the symmetry that the field leaves. Gaps are on a finer mesh through Γ. A hybrid's is for the r²SCAN+rVV10 structure, as PBEsol's gap there plus the hybrid's change from it on a coarse mesh. The dielectric-dependent hybrid is PBE0 with its share of exact exchange set to 1 over PBEsol's mean optical permittivity there.", "definitions": "Permittivities are relative and at fixed strain, for one domain with classical ions at 0 K, and have no part from moving walls, hopping defects or carriers. a, b and c are the conventional axes of the ideal perovskite structure, as this cell deforms them. Where it shears them, values along a, b and c are along the three perpendicular directions that lie nearest to them. A mean is a third of the trace. A numerical range is for every force constant being 0.1 eV/Å² stiffer or softer, and a permittivity is given as over a value where a direction that carries a dipole is too flat to resolve. The permittivity between two fields is the change in electric displacement over the change in field, each applied to the relaxed cell. An axis's soft mode is the lowest transverse vibration that gives at least a tenth of the ions' permittivity along it, or else the one that gives most. Where several give about a tenth, a slight change in the forces can change which that is. A negative frequency is an imaginary one. A polar distortion is one that allows a polarisation which the ions on their ideal sites wouldn't, and may be only a dopant's off-centring. Shifts are from the nearest ideal sites, less the anions' mean shift. Their polarisation has no part from the electrons, and includes that of the atoms that move around a dopant or vacancy, which isn't ferroelectricity. Space groups hold within 0.012 Å, and coordinations are Hoppe's effective ones. A cell's framework is the bonds of the cations on Ti's sites, up to 1.3 times each one's mean length. The cell counts as its phase while it keeps most of the ideal framework's bonds, gains few others, and keeps roughly its shape, so it may be tilted, distorted, or rebuilt around a dopant.", "known_errors": ["Against measurements, where the first method is judged by marks that were set beforehand. In these checks alone, a cell with any polar distortion counts as having a 1/ε of 0, since none of the measured crystals is ferroelectric.", "1/ε of titanates and KTaO₃ at room temperature, in r²SCAN+rVV10, PBEsol and the LDA: 5 values are off by a mean 46%, 61% and 32%, or with signs −43%, −61% and −12% (mark 20%). That misses. Scored again afterwards, with each polar cell's own permittivity: 5 values are off by a mean 36%, 42% and 32%, or with signs −33%, −41% and −12%.", "1/ε of rutile, titanates and BaZrO₃ under 50 K, in r²SCAN+rVV10, PBEsol and the LDA: 6 values are off by a mean 32%, 49% and 31%, or with signs −27%, −49% and −2.7% (mark 20%). That misses.", "1/ε between undoped oxides or their axes, in r²SCAN+rVV10, PBEsol and the LDA: 20 changes are off by 23%, 24% and 26% of their mean size (mark 50%); the sign is right in 20, 20 and 20 of 20 (mark 80%). That passes. Scored again afterwards, with each polar cell's own permittivity: 20 changes are off by 24%, 26% and 26% of their mean size; the sign is right in 20, 19 and 20 of 20.", "1/ε with doping or alloying, in rutile, perovskites and MgO, where Al in rutile has only a sign, in r²SCAN+rVV10, PBEsol and the LDA: 7 changes are off by 132%, 122% and 136% of their mean size (mark 50%); the sign is right in 8, 5 and 7 of 10 (mark 80%). That misses. Scored again afterwards, with each polar cell's own permittivity: 7 changes are off by 62%, 72% and 63% of their mean size; the sign is right in 8, 6 and 7 of 10.", "Whether a crystal, alloy or strained film is ferroelectric when cold, in r²SCAN+rVV10, PBEsol and the LDA: it's right in 17, 15 and 17 of 19 (mark 80%). That passes.", "SrTiO₃'s permittivity between ±1 MV/cm at room temperature, from a fit that is probably extrapolated, and which of two directions in rutile a field lowers more, in r²SCAN+rVV10, PBEsol and the LDA: 1 value is off by 39%, 54% and 17%, or with signs 39%, 54% and 17% (mark 30%); the sign is right in 1, 1 and 1 of 1 (mark 100%). That misses.", "Undoped oxides' soft modes at room temperature, in r²SCAN+rVV10, PBEsol and the LDA: 11 values are off by a mean 17%, 27% and 15%, or with signs −14%, −27% and −9% (mark 15%). That misses.", "Undoped oxides' lattice constants at room temperature, in r²SCAN+rVV10, PBEsol and the LDA: 12 values are off by a mean 0.2%, 0.3% and 1.2%, or with signs −0.2%, −0.3% and −1.2% (mark 0.5%). That passes.", "Undoped oxides' optical permittivity, which for the first method is PBEsol's on its structure, in r²SCAN+rVV10, PBEsol and the LDA: 7 values are off by a mean 15%, 16% and 15%, or with signs 15%, 16% and 15% (mark 10%). That misses.", "Undoped oxides' gaps, mostly optical ones, in HSE06, the dielectric-dependent hybrid, r²SCAN+rVV10, PBEsol and the LDA: 18 values are off by a mean 8%, 6%, 29%, 42% and 40%, or with signs −2.6%, 3.0%, −29%, −42% and −40% (mark 10%); 11 changes are off by 38%, 20%, 38%, 48% and 43% of their mean size (mark 50%); the sign is right in 10, 11, 10, 9 and 10 of 11 (mark 80%). That passes.", "A ferroelectric cell's permittivity is that of one frozen domain. So a dopant or strain that makes it more polar can lower it here, and yet raise it at room temperature, by bringing the Curie point nearer. No such permittivity has a check against measurements.", "A finer k-mesh moved a soft mode's force constant by up to 0.1 eV/Å² in rutile, anatase and SrTiO₃, which is about 3% of a permittivity of 100, and 30% of one of 1,000. Equivalent axes can differ by as much. Four cases were repeated whole on finer meshes, which moved their gaps by under 1%.", "In the first 63 repeats in Quantum ESPRESSO, with other potentials, PBEsol's 1/ε differed by a median 3%. Soft crystals differed more: KTaO₃'s permittivity was about 330 here and 2,500 there, and BaO's 109 and 75.", "A doped cell is one arrangement, and not an average over them. So the arrangement, and the cell's shape, can decide the sign of a change, and of a trend with the share.", "The learned potential slightly favours polar forms. Of the first 135 cells that were searched again from another seed, two ended lower, by 1 and 4 meV per formula unit. "], "doubts": ["Some of these results are doubtful; see the notes after them."], "static_permittivity_along_a_b_c": {"r²SCAN+rVV10": [1110, 40.9, 1110], "PBEsol": [412, 35.9, 412], "LDA": [520, 73.9, 520]}, "mean_static_permittivity": {"r²SCAN+rVV10": 750, "PBEsol": 287, "LDA": 370}, "optical_permittivity_along_a_b_c": {"PBEsol on the r²SCAN+rVV10 structure": [6.44, 5.86, 6.44], "PBEsol": [6.39, 5.78, 6.39], "LDA": [6.56, 6.18, 6.56]}, "along c (the most polarisable axis in PBEsol)": {"static_permittivity's_numerical_range": {"r²SCAN+rVV10": [770, 2060], "PBEsol": [353, 497], "LDA": [432, 650]}, "permittivity_between_fields_of_±1_MV_per_cm": {"r²SCAN+rVV10": 206, "PBEsol": 183, "LDA": 204}, "polarisation_gained_in_each_field_uC_per_cm2": {"r²SCAN+rVV10": [18.11, 18.11], "PBEsol": [16.11, 16.11], "LDA": [18.0, 18.0]}, "energy_stored_in_each_field_J_per_cm3": {"r²SCAN+rVV10": [5.68, 5.68], "PBEsol": [6.03, 6.03], "LDA": [6.32, 6.32]}}, "soft_mode_along_a_b_c_per_cm": {"r²SCAN+rVV10": [42, 81, 42], "PBEsol": [61, 85, 61], "LDA": [57, 72, 57]}, "its_share_of_the_ions'_permittivity": {"r²SCAN+rVV10": [0.9, 0.17, 0.9], "PBEsol": [0.54, 0.13, 0.54], "LDA": [0.72, 0.27, 0.72]}, "the_cell's_lowest_and_highest_optical_vibration_per_cm": {"PBEsol": [61, 796]}, "gap_eV": {"r²SCAN+rVV10": 2.38, "PBEsol": 2.01, "LDA": 1.97, "HSE06": 3.5, "dielectric-dependent hybrid": 3.42}, "dielectric-dependent_hybrid's_share_of_exact_exchange": 0.16, "space_group": {"r²SCAN+rVV10": "P4mm, with a polar distortion", "PBEsol": "P4mm, with a polar distortion", "LDA": "P4mm, with a polar distortion"}, "a_b_c_A": {"r²SCAN+rVV10": [3.923, 3.994, 3.923], "PBEsol": [3.91, 3.998, 3.91], "LDA": [3.887, 3.916, 3.887]}, "angles_deg": {"r²SCAN+rVV10": [90.0, 90.0, 90.0], "PBEsol": [90.0, 90.0, 90.0], "LDA": [90.0, 90.0, 90.0]}, "volume_per_formula_unit_A3": {"r²SCAN+rVV10": 61.46, "PBEsol": 61.11, "LDA": 59.16}, "mean_polar_shift_of_Ti_along_a_b_c_A": {"r²SCAN+rVV10": [0.0, -0.143, 0.0], "PBEsol": [0.0, -0.156, 0.0], "LDA": [0.0, -0.098, 0.0]}, "polarisation_of_the_ions'_shifts_by_formal_charges_uC_per_cm2": {"r²SCAN+rVV10": 22.6, "PBEsol": 25.7, "LDA": 16.6}, "mean_angle_at_the_anions_that_join_octahedra_deg": {"r²SCAN+rVV10": 169.9, "PBEsol": 169.4, "LDA": 170.8}, "what_explains_them_in_r²SCAN+rVV10": {"by_element": {"Ba": {"mean_bond_A": 2.803, "shortest_bond_A": 2.72, "coordination": 11.8, "largest_shift_A": 0.09, "mean_PBEsol_born_charge_along_a_b_c_e": [2.76, 2.8, 2.76]}, "Nd": {"mean_bond_A": 2.632, "shortest_bond_A": 2.531, "coordination": 10.4, "largest_shift_A": 0.26, "mean_PBEsol_born_charge_along_a_b_c_e": [4.1, 4.27, 4.1]}, "Ti": {"mean_bond_A": 1.955, "shortest_bond_A": 1.833, "coordination": 5.6, "largest_shift_A": 0.18, "mean_PBEsol_born_charge_along_a_b_c_e": [7.02, 5.91, 7.02]}, "O": {"largest_shift_A": 0.2, "mean_PBEsol_born_charge_along_a_b_c_e": [-3.26, -2.91, -3.26]}}, "framework's_bonds": {"ideal": 48, "lost": 0, "new": 0}, "valence_edge": {"over_the_mean_potential_at_the_oxygen_cores_eV": 122.26, "elements'_shares": {"O": 0.99}}, "conduction_edge": {"over_the_mean_potential_at_the_oxygen_cores_eV": 124.64, "elements'_shares": {"Ti": 0.95}}}, "changes": {"from": "perovskite BaTiO₃, stress-free", "1000 over the mean static permittivity": {"r²SCAN+rVV10": -19.2, "PBEsol": -14.4, "LDA": -8.5, "methods_agree_on_the_sign": "yes"}, "the permittivity between fields of ±1 MV/cm along the most polarisable axis": {"r²SCAN+rVV10": 152.6, "PBEsol": 116.6, "LDA": -55.0, "methods_agree_on_the_sign": "no"}, "the gap, in eV": {"r²SCAN+rVV10": -0.37, "PBEsol": -0.31, "LDA": -0.16, "HSE06": -0.37, "dielectric-dependent hybrid": -0.46, "methods_agree_on_the_sign": "yes"}}, "a_further_search": "A search three times as long as the first, from another seed, ended no more than 0.5 meV per formula unit lower in PBEsol.", "r²SCAN+rVV10_structure": {"cell_A": [[7.846, 0.0, 0.0], [0.0, 7.987, 0.0], [0.0, 0.0, 7.846]], "fractional_positions": {"Ba": "0.0000 0.9969 0.0000; 0.0000 0.4957 0.0000; 0.5000 0.9950 0.0000; 0.5000 0.9969 0.5000; 0.5000 0.4957 0.5000", "Nd": "0.0000 0.9759 0.5000; 0.0000 0.4742 0.5000", "Ti": "0.2530 0.2430 0.2470; 0.2530 0.2430 0.7530; 0.2526 0.7346 0.2474; 0.2526 0.7346 0.7526; 0.7470 0.2430 0.2470; 0.7470 0.2430 0.7530; 0.7474 0.7346 0.2474; 0.7474 0.7346 0.7526", "O": "0.2435 0.2490 0.0000; 0.0000 0.2584 0.2622; 0.2406 0.0093 0.2594; 0.2378 0.2584 0.5000; 0.0000 0.2584 0.7378; 0.2406 0.0093 0.7406; 0.2435 0.7544 0.0000; 0.0000 0.7619 0.2620; 0.2321 0.5069 0.2679; 0.2380 0.7619 0.5000; 0.0000 0.7619 0.7380; 0.2321 0.5069 0.7321; 0.7565 0.2490 0.0000; 0.5000 0.2490 0.2565; 0.7594 0.0093 0.2594; 0.7622 0.2584 0.5000; 0.5000 0.2490 0.7435; 0.7594 0.0093 0.7406; 0.7565 0.7544 0.0000; 0.5000 0.7544 0.2565; 0.7679 0.5069 0.2679; 0.7620 0.7619 0.5000; 0.5000 0.7544 0.7435; 0.7679 0.5069 0.7321"}}, "notes_on_the_results": {"doubts": ["In r²SCAN+rVV10 and the LDA a vibration that carries a dipole is so soft that the static permittivity along c (the most polarisable axis in PBEsol) is uncertain by more than 20%.", "In r²SCAN+rVV10, PBEsol and the LDA the cell is polar, so its permittivity may be a frozen ferroelectric's, and far from that at room temperature."]}, "run_times": ["a search with the learned potential PET-MAD, 2 runs (39 atoms): 321 to 593 s each on 16 vCPUs (AMD EPYC, Intel Xeon).", "a search with the learned potential PET-MAD (39 atoms): 336 s on 32 vCPUs (Intel Xeon).", "PBEsol relaxation in VASP, 17 runs (39 atoms): 191 to 1,277 s each on 32 vCPUs (AMD EPYC, Intel Xeon).", "PBEsol forces on displaced atoms in VASP, 3 runs (39 atoms): 1,199 to 1,694 s each on 32 vCPUs (AMD EPYC, Intel Xeon).", "r²SCAN+rVV10 relaxation in VASP (39 atoms): 1,656 s on 32 vCPUs (AMD EPYC).", "PBEsol permittivity and Born charges by perturbation theory in VASP, 2 runs (39 atoms): 2,028 to 2,405 s each on 32 vCPUs (AMD EPYC).", "r²SCAN+rVV10 forces on displaced atoms in VASP, 3 runs (39 atoms): 1,060 to 1,098 s each on 32 vCPUs (AMD EPYC, Intel Xeon).", "r²SCAN+rVV10 relaxation under constant forces in VASP, 3 runs (39 atoms): 876 to 1,815 s each on 32 vCPUs (AMD EPYC, Intel Xeon).", "r²SCAN+rVV10 levels on a fine mesh in VASP (39 atoms): 843 s on 32 vCPUs (AMD EPYC).", "PBEsol relaxation under constant forces in VASP (39 atoms): 841 s on 32 vCPUs (AMD EPYC).", "PBEsol levels on a fine mesh in VASP, 2 runs (39 atoms): 603 to 704 s each on 32 vCPUs (AMD EPYC).", "LDA relaxation in VASP (39 atoms): 626 s on 32 vCPUs (AMD EPYC).", "LDA forces on displaced atoms in VASP, 2 runs (39 atoms): 438 to 1,258 s each on 32 vCPUs (AMD EPYC, Intel Xeon).", "LDA permittivity and Born charges by perturbation theory in VASP (39 atoms): 2,618 s on 32 vCPUs (Intel Xeon).", "LDA relaxation under constant forces in VASP (39 atoms): 678 s on 32 vCPUs (AMD EPYC).", "LDA levels on a fine mesh in VASP (39 atoms): 534 s on 32 vCPUs (AMD EPYC).", "HSE06 single point in VASP (39 atoms): 1,277 s on 32 vCPUs (AMD EPYC).", "dielectric-dependent hybrid single point in VASP (39 atoms): 972 s on 32 vCPUs (Intel Xeon)."]}